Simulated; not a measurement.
{"formula": "AgMgF6", "space_group": "P-1", "property": "lattice thermal conductivity", "of": {"temperature_K": 300}, "method": {"name": "the phonons' Boltzmann equation with three-phonon, four-phonon and isotope scattering but none by spins, and wave-like tunnelling between branches, on forces from r²SCAN", "program": "The DFT code, phono3py 4.13 and FourPhonon 1.3, with our own scripts for the force constants", "known_error": "In our test of r²SCAN near 300 K on 44 crystals that are bonded in three dimensions, it lay typically 13% above single crystals' measured values and 50% above polycrystals', and one in ten was off by a factor of 2. None of those was a metal or a magnet, or held hydrogen."}, "notes": ["The crystal is taken as perfectly ordered, and any mixing of its elements on one kind of site, as in a solid solution, would usually lower the conductivity, and greatly if their masses differ widely.", "The conductivity is a mean over directions, for the perfect lattice as it is at 0 K, whether or not that survives to this temperature.", "The force constants were fitted to the forces in 86 randomly displaced supercells, with Born charges found by perturbation theory with PBEsol+U, on the crystal as relaxed in that, with a U of 5 eV on Ag.", "The forces are those of the antiferromagnetic state that was calculated, at 0 K. Heat that the spins carry is left out, and so is their scattering of phonons. That scattering would lower the lattice's part, above all where the spins are disordered. In our test at 300 K, MnF₂, MnO and MnTe, and NiO and Fe₂O₃ with a U, came out at 0.7 to 1.4 times their measured conductivities, but Cr₂O₃ at 3.4 times.", "The strongest bonds set the cubic forces' share, which says little of a loosely held atom.", "The carriers' medians are weighted by the heat that each mode carries, and that of the free path needn't be the product of the other two. These medians follow whichever modes still carry the heat, so more scattering can raise them.", "Branches are counted from the lowest at each wavevector.", "The phonons' mesh has 1,331 wavevectors, and a listed mode's share of the heat is that of all its equivalent wavevectors together. The modes nearest Γ also stand for the longer waves that the mesh misses, so their shares, and those of the lowest frequencies, depend on the mesh.", "Tunnelling between branches is in the conductivity, and is left out of the shares of the heat and of the medians.", "An element's sites are numbered in the order in which the structure lists them.", "The heat capacity and the diffusivity too are the vibrations' alone.", "Wavevectors q are in the reciprocal axes of the conventional cell.", "The remaining notes are on the crystal's structure and ground state.", "r²SCAN can choose the wrong magnetic order, or give one to a crystal that really has none."], "caution": "The crystal's structure or ground state is in some doubt; see the notes after the results.", "values": {"conductivity_W_per_m_K": 6.0, "conductivity_by_axis_W_per_m_K": {"a": 5.2, "b": 5.3, "c": 6.8}, "principal_conductivities_W_per_m_K": [5.2, 5.4, 7.4], "isotopically_pure_conductivity_W_per_m_K": 6.0, "conductivity_in_100_nm_grains_W_per_m_K": 4.8, "conductivity_by_axis_within_one_100_nm_grain_W_per_m_K": {"a": 4.2, "b": 4.2, "c": 5.4}, "frequency_below_which_heat_is_carried_in_100_nm_grains_cm-1": {"50%": 72, "90%": 220}, "percent_of_heat_by_the_lowest_three_branches_in_100_nm_grains": 80, "lattice_thermal_diffusivity_mm2_per_s": 2.1, "isochoric_heat_capacity_MJ_per_m3_K": 2.81, "heat_carriers": {"median_free_path_nm": 20, "median_speed_km_per_s": 2.9, "median_lifetime_ps": 6.3, "percent_of_heat_capacity_that_carries_half_the_heat": 2.2}, "frequency_below_which_heat_is_carried_cm-1": {"50%": 64, "90%": 186}, "percent_of_heat_by_frequency_cm-1": {"0 to 50": 34, "50 to 100": 47, "100 to 150": 6, "150 to 200": 4, "200 to 250": 2, "250 to 300": 3, "over 300": 4}, "percent_of_heat_by_branch": {"1": 34, "2": 31, "3": 19, "4": 1, "5": 1, "6": 2, "7 to 24": 12}, "modes_that_carry_the_most_heat": [{"branch": 3, "at": "q = (0, 0, 1/11)", "equivalent_wavevectors": 2, "frequency_cm-1": 30, "speed_km_per_s": 4.5, "lifetime_ps": 34, "percent_of_heat": 1.3}, {"branch": 3, "at": "q = (0, 1/11, 0)", "equivalent_wavevectors": 2, "frequency_cm-1": 27, "speed_km_per_s": 4.5, "lifetime_ps": 28, "percent_of_heat": 1.2}, {"branch": 3, "at": "q = (1/11, 1/11, 1/11)", "equivalent_wavevectors": 2, "frequency_cm-1": 27, "speed_km_per_s": 3.5, "lifetime_ps": 39, "percent_of_heat": 1.0}, {"branch": 1, "at": "q = (0, 1/11, 0)", "equivalent_wavevectors": 2, "frequency_cm-1": 22, "speed_km_per_s": 4.3, "lifetime_ps": 22, "percent_of_heat": 0.9}, {"branch": 2, "at": "q = (1/11, 0, 1/11)", "equivalent_wavevectors": 2, "frequency_cm-1": 19, "speed_km_per_s": 2.2, "lifetime_ps": 82, "percent_of_heat": 0.8}, {"branch": 2, "at": "q = (1/11, 0, 0)", "equivalent_wavevectors": 2, "frequency_cm-1": 24, "speed_km_per_s": 3.7, "lifetime_ps": 26, "percent_of_heat": 0.7}, {"branch": 2, "at": "q = (0, 1/11, 0)", "equivalent_wavevectors": 2, "frequency_cm-1": 25, "speed_km_per_s": 3.5, "lifetime_ps": 28, "percent_of_heat": 0.7}, {"branch": 2, "at": "q = (1/11, 1/11, 0)", "equivalent_wavevectors": 2, "frequency_cm-1": 16, "speed_km_per_s": 2.0, "lifetime_ps": 78, "percent_of_heat": 0.6}], "heat_capacity_weighted_anharmonic_linewidth_percent_of_frequency": 3.0, "cubic_forces_at_classical_thermal_displacements_percent_of_harmonic": 22, "four_phonon_percent_of_heat_carrying_phonons_scattering": 9, "tunnelling_percent_of_conductivity": 6}, "structure": {"cell": {"a": 4.933, "b": 4.966, "c": 5.364, "alpha": 64.53, "beta": 62.91, "gamma": 61.71}, "sites": [["Ag", "1a", 0, 0, 0], ["Mg", "1h", 0.5, 0.5, 0.5], ["F", "2i", 0.0934, 0.7613, 0.7493], ["F", "2i", 0.2545, 0.5936, 0.2582], ["F", "2i", 0.3886, 0.1028, 0.7552]], "relaxed_in": "r²SCAN", "starting_structure": "a calculated one from the Alexandria database"}, "ground_state": {"method": "r²SCAN", "program": "dft", "energy_above_hull_meV_per_atom": 32, "magnetic_order": "antiferromagnetic", "kind_of_order_is_decided_in_this_method": false}, "notes_on_the_results": {"notes": ["The direction of the lowest principal value lies 14° from a.", "The conductivity would be 10% higher without four-phonon scattering, and 1% lower in the relaxation-time approximation.", "Our own correction for the longest sound waves, which phono3py's mesh samples poorly, gives 7% of the conductivity.", "The grains' walls are taken to scatter every phonon. The conductivity in grains includes 0.37 W/(m K) of tunnelling, which was calculated again with the walls' scattering added to the modes' widths. The values by axis within one grain include tunnelling.", "Tunnelling isn't calculated again for the mean values without four-phonon scattering and with one isotope of each element, but is held at 0.37 W/(m K).", "By the fitted force constants, the lowest optical mode at Γ is 132 cm⁻¹, with 100% of its kinetic energy on F (49% on F1 and 44% on F3); and the lowest mode of the waves that double the cell, at q = (1/2, 0, 1/2), is 61 cm⁻¹, with 51% of its kinetic energy on Ag, 37% on F (19% on F3 and 17% on F1) and 12% on Mg. A mode can be low because its atoms are heavy, so these shares needn't show which atom is held most loosely.", "A separate calculation of its harmonic spectrum, by frozen waves, found no imaginary mode at its own wavevectors.", "The remaining notes are on the crystal's structure and ground state.", "The magnetic order is undecided, since the lowest states are too close to rank with confidence.", "The gap depends on the order: in r²SCAN and on the same k-points, another state, with a net moment of 1.0 μB per formula unit, has a gap that is 0.05 eV narrower.", "Without a U, the gap in r²SCAN of a compound with moments on an open d shell can be several times too narrow."]}, "run_times": {"this_property": ["Drawing of randomly displaced supercells: 2 s on 4 vCPUs (AMD EPYC).", "r²SCAN single point, 90 runs (spin-polarised): from 10 s (48 atoms, 2×2×2 k-mesh) to 1.7 min (80 atoms, 18 k-points) on 16 vCPUs, summing to 43 min.", "PBEsol+U single point, 4 runs (16 atoms, spin-polarised): from 13 s (32 k-points, light settings) to 21 s (60 k-points) on 4 vCPUs (Intel Xeon), summing to 65 s.", "PBEsol+U single point, 2 runs (16 atoms, spin-polarised): 18 s (210 k-points) and 21 s (256 k-points) on 16 vCPUs (Intel Xeon).", "PBEsol+U search for the lowest filling of the orbitals, 2 runs (16 atoms, 18 k-points, spin-polarised, light settings): 7 to 12 s each on 4 vCPUs (Intel Xeon).", "PBEsol+U relaxation (16 atoms, 108 k-points, spin-polarised, 8 steps): 20 s on 16 vCPUs (Intel Xeon).", "PBEsol+U single point with band energies, 2 runs (16 atoms, 210 k-points, spin-polarised): 12 s (bands at 77 k-points) and 23 s (bands at 336 k-points) on 16 vCPUs.", "PBEsol+U DFPT permittivity and Born charges with their ground state (16 atoms, 120 k-points, 240-point k-mesh for the field's response in a reduced basis, spin-polarised): 5.4 min on 16 vCPUs (Intel Xeon).", "phono3py and FourPhonon, phonon Boltzmann transport with three-phonon scattering and randomly sampled four-phonon processes, after a fit of force constants to given forces (8 atoms, 1,331 three-phonon q-points): 7.7 min on 16 vCPUs (AMD EPYC).", "Together these used 16 vCPU-hours."]}}